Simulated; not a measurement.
{"material": "amorphous Si₅₀La₃₃Ti₁₇ oxide", "nominal_atomic_percent": {"La": 11.64, "O": 64.73, "Si": 17.64, "Ti": 6.0}, "how_its_cells_were_made": "The learned potential PET-MAD-S 1.6 cooled 6 melts of about 102 atoms (starting temperature 3600 to 4100 K) at 80 to 91 K/ps, with its pressure corrected to DFT's, to 45% of their starting temperature, and then to 300 K in a few ps. VASP, in r²SCAN+rVV10 without spin, then relaxed each glass's atoms and volume at 0 K. Springs kept the hot anions from pairing. So fast a quench leaves more disorder than a real glass has, and the composition may really crystallise or unmix.", "cell": "Number 3 of 6. One cell's values scatter about the glass's.", "atoms_in_the_cell": {"La": 12, "O": 66, "Si": 18, "Ti": 6}, "structure": {"method": "A learned potential's quench, last relaxed in r²SCAN+rVV10 by our DFT code.", "cubic_cell_side_angstrom": 11.228, "positions_angstrom": {"La": [[4.99, 4.82, 9.98], [10.62, 8.31, 7.01], [1.48, 5.31, 6.05], [9.01, 9.9, 3.1], [4.79, 6.95, 6.97], [8.87, 5.98, 4.54], [8.99, 1.42, 9.0], [2.26, 2.23, 9.07], [4.38, 5.5, 3.24], [6.36, 0.66, 5.89], [10.32, 5.18, 9.29], [11.22, 0.87, 0.67]], "O": [[6.4, 9.17, 6.77], [9.11, 7.16, 8.49], [8.57, 0.23, 5.03], [7.69, 9.0, 1.53], [5.63, 7.99, 0.15], [10.88, 4.66, 0.15], [4.45, 9.44, 1.99], [7.03, 0.91, 10.82], [4.64, 9.06, 8.54], [2.82, 10.44, 7.08], [5.6, 2.73, 4.89], [5.01, 2.45, 9.4], [2.03, 8.83, 8.76], [0.18, 1.54, 9.66], [8.02, 7.09, 10.86], [1.75, 6.98, 3.93], [6.56, 4.54, 0.36], [3.25, 3.98, 7.67], [10.7, 6.38, 5.82], [1.06, 7.28, 10.51], [6.56, 4.39, 3.1], [1.84, 9.54, 4.39], [8.98, 0.25, 1.4], [3.48, 0.01, 9.46], [4.07, 5.13, 5.56], [1.11, 8.02, 1.71], [11.19, 5.66, 2.64], [11.0, 3.1, 2.35], [4.2, 10.91, 4.92], [0.38, 3.2, 5.11], [0.28, 3.72, 7.67], [3.16, 3.51, 11.1], [3.84, 6.77, 1.52], [10.39, 7.94, 3.47], [3.36, 6.49, 9.06], [7.44, 2.16, 7.2], [6.59, 6.95, 5.34], [0.03, 10.91, 2.84], [8.9, 4.75, 2.0], [6.12, 11.23, 8.43], [10.11, 1.65, 6.65], [3.0, 8.8, 0.02], [5.99, 4.32, 7.47], [8.44, 3.92, 8.69], [4.18, 8.17, 4.36], [0.83, 6.53, 8.14], [2.48, 7.61, 6.26], [4.42, 3.09, 2.23], [7.01, 6.54, 1.99], [2.09, 1.93, 1.79], [1.77, 0.93, 4.37], [7.36, 2.3, 1.92], [5.87, 0.54, 3.24], [8.28, 4.48, 6.06], [6.68, 9.46, 4.28], [1.5, 1.56, 6.87], [9.39, 10.57, 7.49], [4.3, 1.19, 0.45], [11.04, 10.61, 5.46], [6.42, 6.62, 8.74], [4.14, 1.69, 6.72], [7.33, 9.02, 9.24], [9.19, 2.24, 11.15], [2.33, 4.08, 3.65], [0.55, 9.94, 11.19], [8.72, 8.41, 5.49]], "Si": [[0.85, 10.79, 4.17], [0.23, 2.53, 6.57], [3.46, 2.44, 1.05], [7.59, 3.78, 7.31], [2.62, 8.16, 4.75], [6.17, 9.64, 8.34], [9.72, 0.14, 6.13], [7.71, 7.41, 9.28], [4.2, 8.22, 0.94], [7.28, 4.91, 1.73], [0.45, 7.19, 2.9], [7.13, 8.45, 5.47], [1.93, 7.22, 9.13], [8.07, 1.42, 0.77], [1.36, 8.61, 0.23], [7.1, 7.73, 0.84], [10.5, 4.51, 1.68], [3.21, 9.92, 8.57]], "Ti": [[1.29, 2.75, 3.41], [2.94, 0.6, 5.97], [5.08, 10.09, 3.53], [4.58, 3.61, 6.5], [5.26, 0.92, 10.11], [5.93, 2.44, 3.08]]}}, "density": {"method": "The volume that VASP's r²SCAN+rVV10 gave after the learned potential's quench.", "known_error": "It was 4% from the measured density (root mean square) in 45 oxide glasses and dense films.", "g_per_cm3": 4.12}, "thermal_conductivity": {"method": "Calculated by the harmonic theory of Allen and Feldman, in r²SCAN+rVV10 without spin, by our plane-wave PAW DFT code. That relaxed the cell's atoms again at its volume, to 0.003 eV/Å, and found its force constants by perturbation theory, at 500 eV and Γ. They were interpolated to 4×4×4 wavevectors, with the long-ranged forces of the Born charges. A mode's diffusivity sums its couplings to the others by the heat flux, and we gave that sum's delta function a Gaussian's standard deviation of 1.2 meV, which is four spacings of the lower half of the modes. The modes have Bose–Einstein statistics, and the structure is frozen at every temperature. Anharmonicity, the long free paths of sound waves, any electrons' heat and a film's interfaces are left out.", "known_error": "It usually reads low, and it failed its check on films. For about 55 bulk oxide glasses at room temperature, it gave a median 0.8 of the measured value, and 0.65 to 1.1 for eight in ten. About a quarter of those were measured as diffusivities, which we multiplied by our own heat capacities. For 19 oxide and nitride films the median was 0.8 too, but that range was 0.5 to 1.6, and it predicted the changes between one laboratory's films no better than assuming none. In–Zn and In–Ga–Zn oxides read 0.45 to 0.75, and no oxide of Hf or Zr could be checked. Other temperatures are nearly unchecked, and the cold values can be much lower still, as Si₃N₄'s was at 100 K.", "at_300_k_w_per_m_k": 0.706, "along_x_y_and_z_at_300_k_w_per_m_k": [0.743, 0.668, 0.708], "by_temperature_w_per_m_k": {"100 K": 0.383, "150 K": 0.51, "200 K": 0.598, "250 K": 0.66, "300 K": 0.706, "400 K": 0.769, "500 K": 0.807, "600 K": 0.831}}, "dielectric_response": {"method": "Perturbation theory in r²SCAN+rVV10 by our DFT code, on a shifted 2×2×2 mesh, with the ions' part from the harmonic modes at Γ. One soft mode can dominate that part in a cell.", "known_error": "These weren't themselves checked against measurements. In 356 oxide cells both constants were a median 2% above those of a method in VASP, whose static constant erred by about 25% against measured oxides. That one was 1.6 to 1.8 times too high for five of nine films with much La or Zr, and only 0.4 to 0.6 of the four highest measured constants, those of Nb₂O₅, SrTa₂O₆, LaLuO₃ and a bismuth borate.", "electronic_dielectric_constant": 3.34, "static_dielectric_constant": 16.0, "mean_born_charges_e": {"La": 4.06, "O": -2.08, "Si": 3.46, "Ti": 4.36}}, "run_times": ["r²SCAN+rVV10 relaxation, perturbation theory with a field and Allen–Feldman sums in our DFT code (102 atoms): 549 s on 16 vCPUs (AMD EPYC)."]}